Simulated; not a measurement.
{"material": "amorphous Sr₀.₅Ta₀.₅O₁.₀₇N₀.₄₆ on 4H-SiC", "family": "amorphous insulators on GaN and silicon carbide", "design": {"channel": "4H-SiC", "host": "Ta", "guest": "Sr", "share": 0.5, "nitrogen": 0.3}, "what": "one cell of amorphous Sr₀.₅Ta₀.₅O₁.₀₇N₀.₄₆", "formula": "Sr20Ta20N18O43", "method": "Quenched from the melt with the learned potential PET-MAD, which also gave the vibrations, and relaxed with its cell in r²SCAN (our DFT code). The gap with vibrations is from one snapshot, so its difference from the gap at rest is noisy. A gap is at Γ. It passes over one filled level for every 20 anions, and up to as many empty ones that are spread over fewer than ten atoms. The optical permittivity is from r²SCAN in VASP.", "check_against_measurements": {"summary": "Barriers for holes were compared with 18 photoemission values from three groups, mostly of simple oxides on GaN. A change of insulator within one group's values was 0.63 eV off, against 1.03 eV for predicting no change, but among the metal oxides alone it was hardly better than predicting no change. Barriers for electrons failed the same check (1.6 eV off, no better than no change), and oxynitrides, the interface's own dipole and the other properties are unchecked.", "properties": {"barrier for holes": {"bar": "missed, with an error in a change of 0.63 eV, where 0.5 was allowed and predicting no change gives 1.03", "least_change_taken_as_resolved": "0.65 eV"}}, "failed": {"barrier for electrons": "an error in a change of 1.63 eV, against a bar of 0.50 and 1.60 for predicting no change"}}, "known_limit": "Against 12 measured cases on GaN and SiC, ten of this method's conduction edges were within about 0.8 eV, as often high as low. MgO's was about 3 eV too low, and that of an oxide of Al and Ti 1.5 eV too high. So a change in the barrier for electrons between insulators was no better than predicting none.", "caveats": ["By our own rule, a cell is partly crystallised if its cations' strongest Bragg peak is over half a perfect crystal's. Glassy ones have 0.15 to 0.4 of it, and some lie between.", "The hybrid's gaps of these glasses can miss those of real films by about 2 eV either way. Silica's is 9.9 eV against a measured 8.9 (Afanas'ev and Stesmans, 2000), and MgO's barriers on GaN are 2.3 eV for holes and 0.1 for electrons, against a measured 1.2 and 2.8 (Supardan and colleagues, 2019)."], "quench_ps": 13.8, "partly_crystallised": false, "density_g_cm3": 6.013, "optical_permittivity_zz": 3.909, "gap_ev": {"r2scan": 3.187, "hse06": 3.973, "dielectric_dependent_pbe0": 4.752, "dielectric_dependent_pbe0_with_vibrations": 4.69}, "cations": {"Sr": {"anions_around": 6.35, "median_bond_angstrom": 2.589}, "Ta": {"anions_around": 4.75, "median_bond_angstrom": 1.931}}, "largest_force_left_ev_angstrom": 0.05, "structure_from_learned_potential": {"lattice_angstrom": [[12.053, 0.0, 0.0], [0.0, 12.053, 0.0], [0.0, 0.0, 12.053]], "sites_fractional": [["O", 0.6496, 0.0121, 0.5837], ["N", 0.3158, 0.6488, 0.9239], ["Ta", 0.3875, 0.1536, 0.6327], ["N", 0.2827, 0.2764, 0.6559], ["Sr", 0.1507, 0.543, 0.0752], ["Ta", 0.233, 0.5816, 0.8036], ["N", 0.7957, 0.5424, 0.0289], ["Ta", 0.1438, 0.2583, 0.2452], ["O", 0.3164, 0.4974, 0.1895], ["O", 0.5339, 0.4679, 0.6601], ["Sr", 0.1108, 0.0763, 0.0127], ["O", 0.0023, 0.6595, 0.9864], ["Ta", 0.4389, 0.6665, 0.0225], ["O", 0.101, 0.1148, 0.2118], ["N", 0.7766, 0.8196, 0.0226], ["Sr", 0.3671, 0.3377, 0.0652], ["Sr", 0.1241, 0.2932, 0.8079], ["Sr", 0.8822, 0.3706, 0.129], ["N", 0.2418, 0.2801, 0.3829], ["Sr", 0.8434, 0.0703, 0.5933], ["O", 0.6675, 0.6888, 0.6407], ["Ta", 0.3835, 0.6056, 0.2747], ["Ta", 0.6774, 0.2663, 0.3569], ["Sr", 0.5171, 0.6115, 0.5335], ["O", 0.1557, 0.9059, 0.4214], ["O", 0.9336, 0.1991, 0.038], ["O", 0.9645, 0.6573, 0.4962], ["O", 0.1411, 0.6808, 0.7313], ["N", 0.5264, 0.562, 0.3247], ["N", 0.5028, 0.1399, 0.005], ["Ta", 0.6448, 0.8519, 0.5916], ["N", 0.6974, 0.2066, 0.1961], ["N", 0.7022, 0.3174, 0.973], ["Sr", 0.0258, 0.8469, 0.7616], ["N", 0.3091, 0.5209, 0.6769], ["O", 0.7795, 0.1876, 0.7542], ["O", 0.0024, 0.3019, 0.2985], ["O", 0.5348, 0.8206, 0.485], ["O", 0.738, 0.4158, 0.2759], ["N", 0.393, 0.7228, 0.166], ["Ta", 0.829, 0.6709, 0.5896], ["Sr", 0.3731, 0.8583, 0.7993], ["Sr", 0.3537, 0.8665, 0.4136], ["Sr", 0.7084, 0.3726, 0.6781], ["N", 0.5228, 0.2174, 0.3749], ["O", 0.5701, 0.8626, 0.7368], ["O", 0.8133, 0.9401, 0.2801], ["Ta", 0.6719, 0.4743, 0.9668], ["O", 0.0948, 0.4028, 0.5441], ["Sr", 0.6287, 0.0008, 0.3661], ["Ta", 0.1792, 0.2762, 0.5253], ["O", 0.7697, 0.149, 0.4032], ["O", 0.2225, 0.9156, 0.6555], ["O", 0.1387, 0.4806, 0.8722], ["O", 0.9275, 0.3499, 0.8542], ["O", 0.1546, 0.3427, 0.1169], ["O", 0.3125, 0.6573, 0.4058], ["O", 0.085, 0.1518, 0.5441], ["Ta", 0.7517, 0.8303, 0.1821], ["Sr", 0.906, 0.4434, 0.4487], ["O", 0.7389, 0.5931, 0.448], ["O", 0.0066, 0.9508, 0.5864], ["O", 0.5323, 0.5358, 0.0289], ["Sr", 0.4445, 0.9368, 0.1157], ["N", 0.4077, 0.0644, 0.7601], ["O", 0.4194, 0.0132, 0.3025], ["Ta", 0.9031, 0.6509, 0.1038], ["O", 0.9786, 0.5441, 0.1845], ["Sr", 0.6258, 0.058, 0.782], ["Ta", 0.656, 0.1823, 0.0463], ["O", 0.2537, 0.2103, 0.9348], ["Ta", 0.3787, 0.159, 0.347], ["O", 0.9979, 0.1341, 0.8282], ["O", 0.7243, 0.3493, 0.4803], ["O", 0.4113, 0.3874, 0.8593], ["Ta", 0.3704, 0.1081, 0.9134], ["O", 0.3222, 0.2012, 0.2057], ["N", 0.3182, 0.0879, 0.5], ["Sr", 0.9525, 0.8303, 0.3915], ["N", 0.3103, 0.9776, 0.9629], ["Ta", 0.6846, 0.5614, 0.309], ["O", 0.8011, 0.9202, 0.795], ["O", 0.5051, 0.2539, 0.6503], ["O", 0.8488, 0.5134, 0.6314], ["O", 0.8809, 0.7132, 0.7308], ["N", 0.7577, 0.0796, 0.9726], ["Ta", 0.1494, 0.9935, 0.546], ["Sr", 0.9267, 0.5452, 0.8279], ["Ta", 0.876, 0.2082, 0.8849], ["Sr", 0.1567, 0.6019, 0.537], ["O", 0.6099, 0.8846, 0.2025], ["Sr", 0.6858, 0.7333, 0.8393], ["O", 0.5116, 0.7822, 0.9591], ["O", 0.9902, 0.9312, 0.9492], ["N", 0.7403, 0.6731, 0.215], ["O", 0.9282, 0.7795, 0.1921], ["Ta", 0.4099, 0.3957, 0.7097], ["Sr", 0.8933, 0.1159, 0.2329], ["O", 0.6915, 0.5221, 0.825], ["Ta", 0.8372, 0.9417, 0.9421], ["N", 0.793, 0.8296, 0.5312]]}, "structure_after_r2scan": {"lattice_angstrom": [[11.56, 0.15, -0.001], [0.15, 12.643, 0.004], [-0.001, 0.004, 11.927]], "sites_fractional": [["O", 0.6626, 0.003, 0.5778], ["N", 0.297, 0.6336, 0.9515], ["Ta", 0.4176, 0.1675, 0.6166], ["N", 0.309, 0.2854, 0.648], ["Sr", 0.137, 0.5366, 0.0792], ["Ta", 0.229, 0.5893, 0.813], ["N", 0.7763, 0.5244, 0.0408], ["Ta", 0.1425, 0.2596, 0.2345], ["O", 0.3015, 0.4896, 0.1987], ["O", 0.543, 0.4601, 0.6326], ["Sr", 0.12, 0.0837, 0.0006], ["O", 0.9735, 0.6461, 0.0075], ["Ta", 0.4289, 0.6646, 0.0374], ["O", 0.1109, 0.1198, 0.2035], ["N", 0.7417, 0.8475, 0.0379], ["Sr", 0.3677, 0.3455, 0.0584], ["Sr", 0.1278, 0.3152, 0.7927], ["Sr", 0.8696, 0.36, 0.1311], ["N", 0.2376, 0.283, 0.3746], ["Sr", 0.8594, 0.1143, 0.5692], ["O", 0.6604, 0.6938, 0.6479], ["Ta", 0.3658, 0.594, 0.2846], ["Ta", 0.6841, 0.2585, 0.3598], ["Sr", 0.5056, 0.6198, 0.5433], ["O", 0.1796, 0.9148, 0.4167], ["O", 0.9372, 0.2039, 0.0342], ["O", 0.9698, 0.6568, 0.4973], ["O", 0.1589, 0.6977, 0.7308], ["N", 0.5121, 0.5516, 0.3419], ["N", 0.5106, 0.1415, 0.996], ["Ta", 0.6447, 0.8501, 0.5926], ["N", 0.696, 0.2124, 0.1937], ["N", 0.7004, 0.318, 0.9655], ["Sr", 0.0106, 0.8542, 0.7369], ["N", 0.3175, 0.5143, 0.7021], ["O", 0.7905, 0.1853, 0.7467], ["O", 0.9944, 0.2941, 0.2932], ["O", 0.5219, 0.8243, 0.4943], ["O", 0.727, 0.408, 0.2916], ["N", 0.3793, 0.713, 0.184], ["Ta", 0.828, 0.664, 0.5894], ["Sr", 0.3685, 0.8776, 0.7871], ["Sr", 0.3696, 0.8502, 0.3574], ["Sr", 0.7256, 0.3703, 0.6831], ["N", 0.5264, 0.2114, 0.3973], ["O", 0.575, 0.871, 0.7421], ["O", 0.8095, 0.9358, 0.2744], ["Ta", 0.6522, 0.4669, 0.9618], ["O", 0.1006, 0.3883, 0.5561], ["Sr", 0.6278, 0.0028, 0.3728], ["Ta", 0.1894, 0.2665, 0.5234], ["O", 0.7747, 0.1354, 0.3854], ["O", 0.2091, 0.9348, 0.6626], ["O", 0.1205, 0.4948, 0.8666], ["O", 0.9198, 0.3501, 0.8412], ["O", 0.1462, 0.3447, 0.1067], ["O", 0.2951, 0.6489, 0.4152], ["O", 0.0824, 0.1561, 0.5439], ["Ta", 0.7392, 0.8216, 0.1963], ["Sr", 0.9123, 0.4398, 0.44], ["O", 0.7325, 0.587, 0.4485], ["O", 0.0014, 0.965, 0.5576], ["O", 0.5188, 0.534, 0.0419], ["Sr", 0.4758, 0.947, 0.0911], ["N", 0.4162, 0.0769, 0.7411], ["O", 0.4198, 0.027, 0.2914], ["Ta", 0.8771, 0.6252, 0.1294], ["O", 0.9602, 0.5257, 0.2116], ["Sr", 0.6408, 0.0579, 0.7724], ["Ta", 0.6624, 0.1887, 0.0388], ["O", 0.2627, 0.2262, 0.9204], ["Ta", 0.379, 0.1639, 0.3426], ["O", 0.0205, 0.1482, 0.8243], ["O", 0.7611, 0.3125, 0.4891], ["O", 0.4725, 0.3922, 0.8629], ["Ta", 0.3781, 0.1203, 0.8972], ["O", 0.33, 0.2165, 0.1992], ["N", 0.3111, 0.1101, 0.4964], ["Sr", 0.9602, 0.8301, 0.3988], ["N", 0.3199, 0.9966, 0.9505], ["Ta", 0.6722, 0.5523, 0.3111], ["O", 0.8087, 0.912, 0.8061], ["O", 0.5385, 0.2558, 0.6651], ["O", 0.8542, 0.5134, 0.6282], ["O", 0.8826, 0.7046, 0.7325], ["N", 0.7674, 0.0874, 0.9633], ["Ta", 0.1575, 0.0039, 0.537], ["Sr", 0.9091, 0.543, 0.8394], ["Ta", 0.886, 0.2107, 0.8785], ["Sr", 0.154, 0.5849, 0.549], ["O", 0.588, 0.8629, 0.2396], ["Sr", 0.6827, 0.7389, 0.8473], ["O", 0.4944, 0.7754, 0.9628], ["O", 0.992, 0.9369, 0.9677], ["N", 0.7127, 0.6621, 0.2095], ["O", 0.9049, 0.7549, 0.212], ["Ta", 0.4324, 0.3948, 0.7134], ["Sr", 0.8972, 0.1037, 0.221], ["O", 0.6864, 0.5265, 0.8267], ["Ta", 0.8339, 0.9451, 0.9538], ["N", 0.7916, 0.8109, 0.525]]}, "run_times": ["r²SCAN and HSE06 on the channel's crystal in our DFT code (8 atoms): 8 s on 16 vCPUs (Intel Xeon).", "melt, quench and vibrations of the glass with PET-MAD, 6 runs (101 atoms): 1,736 to 1,939 s each on 4 vCPUs (AMD EPYC).", "r²SCAN relaxation of the glass in our DFT code, 6 runs (101 atoms): 140 to 644 s each on 16 vCPUs (AMD EPYC, Intel Xeon).", "levels of the glass in our DFT code, once with HSE06 and twice with dielectric-dependent PBE0, 6 runs (101 atoms): 223 to 635 s each on 16 vCPUs (AMD EPYC, Intel Xeon).", "melt and quench of the insulator on the channel with PET-MAD, 10 runs (274 atoms): 1,279 to 1,775 s each on 16 vCPUs (AMD EPYC).", "r²SCAN relaxation of the stack in our DFT code, 10 runs (370 atoms): 214 to 928 s each on 16 vCPUs (AMD EPYC, Intel Xeon)."]}